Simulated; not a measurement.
{"formula": "Ba2Ge3Si", "space_group": "Fmmm", "property": "electric field gradients and quadrupole couplings", "method": {"name": "r²SCAN", "program": "dft", "known_error": "In our tests on 74 crystals, 83 quadrupole couplings of various elements lay typically 10% from the measured ones, and within 25% four times in five, though small ones can be far off."}, "notes": ["The gradients are for atoms at rest. Vzz is the tensor's principal value of largest size. A coupling is the size of eQVzz/h, for the isotope's tabulated quadrupole moment Q (Stone, IAEA, INDC(NDS)-0833, 2021). A site's number counts its element's sites in the structure's order."], "caution": "Some of these results are doubtful; see the notes after them.", "structure": {"cell": {"a": 9.084, "b": 9.79, "c": 15.1}, "sites": [["Ba", "8f", 0.25, 0.25, 0.25], ["Ba", "8h", 0, 0.2405, 0], ["Ge", "8i", 0, 0, 0.1735], ["Ge", "16n", 0.2328, 0, 0.414], ["Si", "8i", 0, 0, 0.3355]], "relaxed_in": "r²SCAN", "starting_structure": "a calculated one from the Alexandria database"}, "values": {"sites": {"Ba1": {"Vzz_1e21_V_per_m2": 1.19, "asymmetry": 0.35, "Vzz_axis": "along a", "isotope": "137Ba", "quadrupole_coupling_size_MHz": 6.8, "highest_NQR_line_MHz": 3.47}, "Ba2": {"Vzz_1e21_V_per_m2": -1.28, "asymmetry": 0.17, "Vzz_axis": "along c", "isotope": "137Ba", "quadrupole_coupling_size_MHz": 7.28, "highest_NQR_line_MHz": 3.66}, "Ge1": {"Vzz_1e21_V_per_m2": -12.0, "asymmetry": 0.67, "isotope": "73Ge", "quadrupole_coupling_size_MHz": 56.9, "highest_NQR_line_MHz": 9.13}, "Ge2": {"Vzz_1e21_V_per_m2": -8.83, "asymmetry": 0.36, "isotope": "73Ge", "quadrupole_coupling_size_MHz": 41.8, "highest_NQR_line_MHz": 6.9}, "Si": {"Vzz_1e21_V_per_m2": 0.43, "asymmetry": 0.42}}}, "ground_state": {"method": "r²SCAN", "program": "dft", "energy_above_hull_meV_per_atom": 85, "magnetic_order": "none"}, "notes_on_the_results": {"notes": ["At Ge1, Ge2 and Si, a coarser mesh of k-points may change the gradient by up to a quarter, or by 0.04 × 10²¹ V/m² where it is small."]}, "run_times": {"this_property": ["r²SCAN single point with electric field gradients, 2 runs (12 atoms): 12 s (288 k-points) and 19 s (600 k-points) on 16 vCPUs (AMD EPYC)."]}}